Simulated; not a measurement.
{"material": "amorphous Zr₀.₉Sc₀.₁O₁.₁₉N₀.₅₁ on GaN", "family": "amorphous insulators on GaN and silicon carbide", "design": {"channel": "GaN", "host": "Zr", "guest": "Sc", "share": 0.1, "nitrogen": 0.3}, "what": "one periodic stack of amorphous Zr₀.₉Sc₀.₁O₁.₁₉N₀.₅₁ and GaN(0001), with two interfaces", "formula": "Ga120Sc4Zr36H18N142O54", "method": "Quenched from the melt with the learned potential PET-MAD, and partly relaxed in r²SCAN with the channel's inner planes held. The barriers use this stack's line-up, HSE06 edges for the channel, and dielectric-dependent PBE0 edges for the vibrating glass. The channel is two mirrored halves, whose backs are capped with hydrogen and face each other across a gap.", "check_against_measurements": {"summary": "Barriers for holes were compared with 18 photoemission values from three groups, mostly of simple oxides on GaN. A change of insulator within one group's values was 0.63 eV off, against 1.03 eV for predicting no change, but among the metal oxides alone it was hardly better than predicting no change. Barriers for electrons failed the same check (1.6 eV off, no better than no change), and oxynitrides, the interface's own dipole and the other properties are unchecked.", "properties": {"barrier for holes": {"bar": "missed, with an error in a change of 0.63 eV, where 0.5 was allowed and predicting no change gives 1.03", "least_change_taken_as_resolved": "0.65 eV"}}, "failed": {"barrier for electrons": "an error in a change of 1.63 eV, against a bar of 0.50 and 1.60 for predicting no change"}}, "known_limit": "Against 12 measured cases on GaN and SiC, ten of this method's conduction edges were within about 0.8 eV, as often high as low. MgO's was about 3 eV too low, and that of an oxide of Al and Ti 1.5 eV too high. So a change in the barrier for electrons between insulators was no better than predicting none.", "caveats": ["By our own rule, a cell is partly crystallised if its cations' strongest Bragg peak is over half a perfect crystal's. Glassy ones have 0.15 to 0.4 of it, and some lie between.", "The hybrid's gaps of these glasses can miss those of real films by about 2 eV either way. Silica's is 9.9 eV against a measured 8.9 (Afanas'ev and Stesmans, 2000), and MgO's barriers on GaN are 2.3 eV for holes and 0.1 for electrons, against a measured 1.2 and 2.8 (Supardan and colleagues, 2019)."], "against_photoemission": "This very pair wasn't compared. In the check's ZrO₂ on GaN, the insulator's conduction edge over the channel's valence edge is 0.32 eV below one group's measured value, and the barrier for holes is 0.75 eV above one group's measured value. Nitrogen moves the valence edge, and this design may miss by another amount.", "quench_ps": 13.8, "partly_crystallised": false, "strongest_bragg_peak_of_the_cations": 0.241, "barriers_ev": {"electrons": 0.707, "holes": 0.015}, "r2scan_gap_at_one_k_point_ev": 1.634, "largest_force_left_ev_angstrom": 0.066, "structure_from_learned_potential": {"lattice_angstrom": [[9.567, 5.524, 0.0], [-9.567, 5.524, 0.0], [0.0, 0.0, 46.357]], "sites_fractional": [["Ga", 0.0007, 0.4983, 0.6063], ["Ga", 0.1668, 0.8321, 0.5974], ["Ga", 0.0011, 0.0001, 0.6053], ["Ga", 0.1641, 0.3279, 0.6059], ["Ga", 0.3321, 0.6607, 0.6033], ["Ga", 0.3347, 0.1654, 0.6029], ["Ga", 0.4965, 0.4965, 0.6052], ["Ga", 0.6688, 0.8297, 0.6055], ["Ga", 0.503, 0.0034, 0.604], ["Ga", 0.6709, 0.3368, 0.6071], ["Ga", 0.8338, 0.6636, 0.611], ["Ga", 0.8325, 0.1718, 0.6057], ["N", 0.1664, 0.6645, 0.5909], ["N", 0.3348, 0.9974, 0.5899], ["N", 0.1659, 0.1629, 0.5903], ["N", 0.3307, 0.4948, 0.5904], ["N", 0.5011, 0.8327, 0.5919], ["N", 0.5032, 0.333, 0.592], ["N", 0.6695, 0.6632, 0.5923], ["N", 0.8338, 0.0016, 0.5923], ["N", 0.6666, 0.1702, 0.591], ["N", 0.8357, 0.5027, 0.5926], ["N", 0.997, 0.8297, 0.5928], ["N", 0.0006, 0.3339, 0.5915], ["Ga", 0.1662, 0.6642, 0.5482], ["Ga", 0.3351, 0.0011, 0.5477], ["Ga", 0.1661, 0.1665, 0.5489], ["Ga", 0.3331, 0.4984, 0.5489], ["Ga", 0.5008, 0.8334, 0.5494], ["Ga", 0.5017, 0.3342, 0.5495], ["Ga", 0.6675, 0.6659, 0.5501], ["Ga", 0.8332, 0.0006, 0.5497], ["Ga", 0.6675, 0.1682, 0.5492], ["Ga", 0.8334, 0.5008, 0.5504], ["Ga", 0.9965, 0.8322, 0.5491], ["Ga", 0.0002, 0.3333, 0.5495], ["N", 0.0, 0.5, 0.5354], ["N", 0.1667, 0.8333, 0.5354], ["N", 0.0, 0.0, 0.5354], ["N", 0.1667, 0.3333, 0.5354], ["N", 0.3333, 0.6667, 0.5354], ["N", 0.3333, 0.1667, 0.5354], ["N", 0.5, 0.5, 0.5354], ["N", 0.6667, 0.8333, 0.5354], ["N", 0.5, 0.0, 0.5354], ["N", 0.6667, 0.3333, 0.5354], ["N", 0.8333, 0.6667, 0.5354], ["N", 0.8333, 0.1667, 0.5354], ["Ga", 0.0, 0.5, 0.4932], ["Ga", 0.1667, 0.8333, 0.4932], ["Ga", 0.0, 0.0, 0.4932], ["Ga", 0.1667, 0.3333, 0.4932], ["Ga", 0.3333, 0.6667, 0.4932], ["Ga", 0.3333, 0.1667, 0.4932], ["Ga", 0.5, 0.5, 0.4932], ["Ga", 0.6667, 0.8333, 0.4932], ["Ga", 0.5, 0.0, 0.4932], ["Ga", 0.6667, 0.3333, 0.4932], ["Ga", 0.8333, 0.6667, 0.4932], ["Ga", 0.8333, 0.1667, 0.4932], ["N", 0.1667, 0.6667, 0.4794], ["N", 0.3333, 1.0, 0.4794], ["N", 0.1667, 0.1667, 0.4794], ["N", 0.3333, 0.5, 0.4794], ["N", 0.5, 0.8333, 0.4794], ["N", 0.5, 0.3333, 0.4794], ["N", 0.6667, 0.6667, 0.4794], ["N", 0.8333, 1.0, 0.4794], ["N", 0.6667, 0.1667, 0.4794], ["N", 0.8333, 0.5, 0.4794], ["N", 0.0, 0.8333, 0.4794], ["N", 1.0, 0.3333, 0.4794], ["Ga", 0.1667, 0.6667, 0.4372], ["Ga", 0.3333, 1.0, 0.4372], ["Ga", 0.1667, 0.1667, 0.4372], ["Ga", 0.3333, 0.5, 0.4372], ["Ga", 0.5, 0.8333, 0.4372], ["Ga", 0.5, 0.3333, 0.4372], ["Ga", 0.6667, 0.6667, 0.4372], ["Ga", 0.8333, 1.0, 0.4372], ["Ga", 0.6667, 0.1667, 0.4372], ["Ga", 0.8333, 0.5, 0.4372], ["Ga", 0.0, 0.8333, 0.4372], ["Ga", 1.0, 0.3333, 0.4372], ["N", 0.0, 0.5, 0.4234], ["N", 0.1667, 0.8333, 0.4234], ["N", 0.0, 0.0, 0.4234], ["N", 0.1667, 0.3333, 0.4234], ["N", 0.3333, 0.6667, 0.4234], ["N", 0.3333, 0.1667, 0.4234], ["N", 0.5, 0.5, 0.4234], ["N", 0.6667, 0.8333, 0.4234], ["N", 0.5, 0.0, 0.4234], ["N", 0.6667, 0.3333, 0.4234], ["N", 0.8333, 0.6667, 0.4234], ["N", 0.8333, 0.1667, 0.4234], ["Ga", 0.0, 0.5, 0.3811], ["Ga", 0.1667, 0.8333, 0.3811], ["Ga", 0.0, 0.0, 0.3811], ["Ga", 0.1667, 0.3333, 0.3811], ["Ga", 0.3333, 0.6667, 0.3811], ["Ga", 0.3333, 0.1667, 0.3811], ["Ga", 0.5, 0.5, 0.3811], ["Ga", 0.6667, 0.8333, 0.3811], ["Ga", 0.5, 0.0, 0.3811], ["Ga", 0.6667, 0.3333, 0.3811], ["Ga", 0.8333, 0.6667, 0.3811], ["Ga", 0.8333, 0.1667, 0.3811], ["N", 0.1667, 0.6667, 0.3673], ["N", 0.3333, 1.0, 0.3673], ["N", 0.1667, 0.1667, 0.3673], ["N", 0.3333, 0.5, 0.3673], ["N", 0.5, 0.8333, 0.3673], ["N", 0.5, 0.3333, 0.3673], ["N", 0.6667, 0.6667, 0.3673], ["N", 0.8333, 1.0, 0.3673], ["N", 0.6667, 0.1667, 0.3673], ["N", 0.8333, 0.5, 0.3673], ["N", 0.0, 0.8333, 0.3673], ["N", 1.0, 0.3333, 0.3673], ["H", 0.3333, 1.0, 0.3453], ["H", 0.1667, 0.1667, 0.3453], ["H", 0.3333, 0.5, 0.3453], ["H", 0.5, 0.8333, 0.3453], ["H", 0.6667, 0.6667, 0.3453], ["H", 0.6667, 0.1667, 0.3453], ["H", 0.8333, 0.5, 0.3453], ["H", 0.0, 0.8333, 0.3453], ["H", 1.0, 0.3333, 0.3453], ["Ga", 0.0011, 0.5032, 0.0018], ["Ga", 0.1765, 0.8419, 0.0011], ["Ga", 0.008, 0.0042, 0.9998], ["Ga", 0.172, 0.3411, 0.9975], ["Ga", 0.3403, 0.6735, 0.999], ["Ga", 0.339, 0.1731, 0.0013], ["Ga", 0.5092, 0.5086, 0.0036], ["Ga", 0.673, 0.8379, 0.9997], ["Ga", 0.5062, 0.0032, 0.0004], ["Ga", 0.6665, 0.3364, 0.0013], ["Ga", 0.8412, 0.6737, 1.0], ["Ga", 0.8389, 0.1699, 0.0017], ["N", 0.1701, 0.6704, 0.0134], ["N", 0.342, 0.0069, 0.0148], ["N", 0.1699, 0.1736, 0.0132], ["N", 0.338, 0.5058, 0.0138], ["N", 0.507, 0.8371, 0.0138], ["N", 0.5047, 0.3393, 0.0156], ["N", 0.6764, 0.6758, 0.0144], ["N", 0.8391, 0.0032, 0.0134], ["N", 0.6718, 0.1702, 0.014], ["N", 0.8356, 0.5047, 0.0139], ["N", 0.0073, 0.8386, 0.0141], ["N", 0.0054, 0.3374, 0.0137], ["Ga", 0.1676, 0.6675, 0.0559], ["Ga", 0.3346, 0.0009, 0.0565], ["Ga", 0.1669, 0.168, 0.0556], ["Ga", 0.3329, 0.5004, 0.0559], ["Ga", 0.5008, 0.8335, 0.0559], ["Ga", 0.5004, 0.3336, 0.057], ["Ga", 0.6685, 0.6685, 0.0565], ["Ga", 0.834, 0.9999, 0.056], ["Ga", 0.6669, 0.1667, 0.0563], ["Ga", 0.8335, 0.5008, 0.0562], ["Ga", 0.001, 0.8341, 0.0561], ["Ga", 0.0015, 0.3338, 0.0561], ["N", 0.0, 0.5, 0.0698], ["N", 0.1667, 0.8333, 0.0698], ["N", 0.0, 0.0, 0.0698], ["N", 0.1667, 0.3333, 0.0698], ["N", 0.3333, 0.6667, 0.0698], ["N", 0.3333, 0.1667, 0.0698], ["N", 0.5, 0.5, 0.0698], ["N", 0.6667, 0.8333, 0.0698], ["N", 0.5, 0.0, 0.0698], ["N", 0.6667, 0.3333, 0.0698], ["N", 0.8333, 0.6667, 0.0698], ["N", 0.8333, 0.1667, 0.0698], ["Ga", 0.0, 0.5, 0.112], ["Ga", 0.1667, 0.8333, 0.112], ["Ga", 0.0, 0.0, 0.112], ["Ga", 0.1667, 0.3333, 0.112], ["Ga", 0.3333, 0.6667, 0.112], ["Ga", 0.3333, 0.1667, 0.112], ["Ga", 0.5, 0.5, 0.112], ["Ga", 0.6667, 0.8333, 0.112], ["Ga", 0.5, 0.0, 0.112], ["Ga", 0.6667, 0.3333, 0.112], ["Ga", 0.8333, 0.6667, 0.112], ["Ga", 0.8333, 0.1667, 0.112], ["N", 0.1667, 0.6667, 0.1259], ["N", 0.3333, 1.0, 0.1259], ["N", 0.1667, 0.1667, 0.1259], ["N", 0.3333, 0.5, 0.1259], ["N", 0.5, 0.8333, 0.1259], ["N", 0.5, 0.3333, 0.1259], ["N", 0.6667, 0.6667, 0.1259], ["N", 0.8333, 1.0, 0.1259], ["N", 0.6667, 0.1667, 0.1259], ["N", 0.8333, 0.5, 0.1259], ["N", 0.0, 0.8333, 0.1259], ["N", 1.0, 0.3333, 0.1259], ["Ga", 0.1667, 0.6667, 0.1681], ["Ga", 0.3333, 1.0, 0.1681], ["Ga", 0.1667, 0.1667, 0.1681], ["Ga", 0.3333, 0.5, 0.1681], ["Ga", 0.5, 0.8333, 0.1681], ["Ga", 0.5, 0.3333, 0.1681], ["Ga", 0.6667, 0.6667, 0.1681], ["Ga", 0.8333, 1.0, 0.1681], ["Ga", 0.6667, 0.1667, 0.1681], ["Ga", 0.8333, 0.5, 0.1681], ["Ga", 0.0, 0.8333, 0.1681], ["Ga", 1.0, 0.3333, 0.1681], ["N", 0.0, 0.5, 0.1819], ["N", 0.1667, 0.8333, 0.1819], ["N", 0.0, 0.0, 0.1819], ["N", 0.1667, 0.3333, 0.1819], ["N", 0.3333, 0.6667, 0.1819], ["N", 0.3333, 0.1667, 0.1819], ["N", 0.5, 0.5, 0.1819], ["N", 0.6667, 0.8333, 0.1819], ["N", 0.5, 0.0, 0.1819], ["N", 0.6667, 0.3333, 0.1819], ["N", 0.8333, 0.6667, 0.1819], ["N", 0.8333, 0.1667, 0.1819], ["Ga", 0.0, 0.5, 0.2241], ["Ga", 0.1667, 0.8333, 0.2241], ["Ga", 0.0, 0.0, 0.2241], ["Ga", 0.1667, 0.3333, 0.2241], ["Ga", 0.3333, 0.6667, 0.2241], ["Ga", 0.3333, 0.1667, 0.2241], ["Ga", 0.5, 0.5, 0.2241], ["Ga", 0.6667, 0.8333, 0.2241], ["Ga", 0.5, 0.0, 0.2241], ["Ga", 0.6667, 0.3333, 0.2241], ["Ga", 0.8333, 0.6667, 0.2241], ["Ga", 0.8333, 0.1667, 0.2241], ["N", 0.1667, 0.6667, 0.2379], ["N", 0.3333, 1.0, 0.2379], ["N", 0.1667, 0.1667, 0.2379], ["N", 0.3333, 0.5, 0.2379], ["N", 0.5, 0.8333, 0.2379], ["N", 0.5, 0.3333, 0.2379], ["N", 0.6667, 0.6667, 0.2379], ["N", 0.8333, 1.0, 0.2379], ["N", 0.6667, 0.1667, 0.2379], ["N", 0.8333, 0.5, 0.2379], ["N", 0.0, 0.8333, 0.2379], ["N", 1.0, 0.3333, 0.2379], ["H", 0.3333, 1.0, 0.2599], ["H", 0.1667, 0.1667, 0.2599], ["H", 0.3333, 0.5, 0.2599], ["H", 0.5, 0.8333, 0.2599], ["H", 0.6667, 0.6667, 0.2599], ["H", 0.6667, 0.1667, 0.2599], ["H", 0.8333, 0.5, 0.2599], ["H", 0.0, 0.8333, 0.2599], ["H", 1.0, 0.3333, 0.2599], ["O", 0.4454, 0.6467, 0.8453], ["O", 0.5355, 0.5219, 0.9633], ["O", 0.4689, 0.1571, 0.6985], ["Zr", 0.7061, 0.6515, 0.7531], ["Sc", 0.7225, 0.1213, 0.8154], ["Zr", 0.609, 0.7744, 0.8223], ["N", 0.6678, 0.0063, 0.6891], ["N", 0.3348, 0.095, 0.7518], ["Zr", 0.8364, 0.5994, 0.8228], ["O", 0.3151, 0.5603, 0.7519], ["N", 0.2858, 0.8229, 0.7533], ["N", 0.6571, 0.2355, 0.7911], ["Zr", 0.7506, 0.0083, 0.727], ["Zr", 0.5106, 0.2622, 0.8178], ["N", 0.0542, 0.7537, 0.8038], ["N", 0.981, 0.838, 0.7458], ["O", 0.6954, 0.343, 0.6475], ["Zr", 0.5824, 0.3496, 0.8841], ["O", 0.827, 0.3101, 0.899], ["N", 0.3585, 0.1936, 0.961], ["O", 0.7893, 0.7436, 0.8387], ["O", 0.0658, 0.6925, 0.9154], ["O", 0.4828, 0.497, 0.6451], ["N", 0.5331, 0.4499, 0.7475], ["Zr", 0.4374, 0.0163, 0.8707], ["O", 0.9894, 0.4829, 0.7557], ["O", 0.9876, 0.4802, 0.9603], ["Sc", 0.0315, 0.8378, 0.9367], ["Zr", 0.2861, 0.4797, 0.671], ["Zr", 0.316, 0.9596, 0.7138], ["O", 0.3277, 0.6519, 0.6431], ["O", 0.0005, 0.0003, 0.646], ["O", 0.0103, 0.5134, 0.6457], ["Zr", 0.3662, 0.3626, 0.9436], ["N", 0.3405, 0.6906, 0.9584], ["O", 0.6696, 0.3285, 0.9617], ["Zr", 0.374, 0.5277, 0.8803], ["Zr", 0.1699, 0.9404, 0.8215], ["Zr", 0.955, 0.8213, 0.7015], ["N", 0.6695, 0.8231, 0.6467], ["O", 0.6982, 0.5087, 0.9105], ["O", 0.9969, 0.9939, 0.9594], ["Zr", 0.8769, 0.9001, 0.8696], ["Zr", 0.1081, 0.3958, 0.7445], ["Sc", 0.8298, 0.0143, 0.6625], ["N", 0.6116, 0.0799, 0.7426], ["N", 0.5857, 0.6463, 0.7897], ["N", 0.4747, 0.6554, 0.692], ["O", 0.6922, 0.0024, 0.911], ["O", 0.1998, 0.0163, 0.9112], ["N", 0.1661, 0.3098, 0.6457], ["O", 0.1935, 0.8791, 0.9617], ["O", 0.7424, 0.6749, 0.7086], ["Zr", 0.191, 0.1541, 0.6641], ["Zr", 0.6403, 0.1724, 0.6736], ["O", 0.5027, 0.9928, 0.9601], ["O", 0.2075, 0.5509, 0.8938], ["Zr", 0.4556, 0.0007, 0.7733], ["N", 0.3926, 0.1718, 0.8585], ["N", 0.6557, 0.4235, 0.8432], ["O", 0.2423, 0.8578, 0.857], ["O", 0.742, 0.9454, 0.8521], ["Zr", 0.111, 0.2398, 0.8192], ["Zr", 0.6803, 0.6502, 0.9326], ["O", 0.9047, 0.9937, 0.7028], ["Zr", 0.0525, 0.7008, 0.7613], ["Zr", 0.7615, 0.2865, 0.7494], ["Zr", 0.402, 0.4691, 0.7778], ["Zr", 0.6373, 0.6465, 0.6683], ["O", 0.9998, 0.6657, 0.7039], ["O", 0.851, 0.8298, 0.9112], ["O", 0.8108, 0.1691, 0.6453], ["O", 0.1617, 0.9983, 0.6984], ["Zr", 0.4252, 0.7329, 0.7276], ["Zr", 0.1332, 0.0568, 0.7565], ["O", 0.0731, 0.9938, 0.8559], ["O", 0.5816, 0.9256, 0.802], ["O", 0.5167, 0.1588, 0.9059], ["O", 0.6836, 0.8452, 0.9577], ["Zr", 0.4053, 0.2774, 0.7244], ["N", 0.397, 0.3596, 0.8994], ["N", 0.8302, 0.6548, 0.6532], ["O", 0.1693, 0.3833, 0.79], ["O", 0.3221, 0.1333, 0.6415], ["O", 0.7694, 0.3399, 0.7041], ["O", 0.1532, 0.4514, 0.7042], ["O", 0.9594, 0.5935, 0.8546], ["O", 0.3239, 0.3233, 0.6908], ["Zr", 0.1763, 0.5401, 0.9394], ["O", 0.9539, 0.0951, 0.8951], ["O", 0.6334, 0.8128, 0.7424], ["N", 0.1935, 0.375, 0.9558], ["O", 0.8987, 0.2093, 0.747], ["O", 0.2167, 0.2623, 0.744], ["Zr", 0.2351, 0.1682, 0.8806], ["O", 0.8461, 0.1709, 0.96], ["Zr", 0.4844, 0.8287, 0.6638], ["Zr", 0.3665, 0.0413, 0.9388], ["Zr", 0.8136, 0.3212, 0.9409], ["O", 0.3859, 0.8811, 0.9055], ["O", 0.6311, 0.1182, 0.8531], ["Zr", 0.1267, 0.6767, 0.878], ["O", 0.505, 0.0108, 0.6442], ["O", 0.8124, 0.579, 0.7776], ["O", 0.2101, 0.317, 0.8575], ["O", 0.3823, 0.0323, 0.8125], ["O", 0.8516, 0.695, 0.96], ["O", 0.3769, 0.3242, 0.8067], ["N", 0.5124, 0.6602, 0.9103], ["Sc", 0.8056, 0.1432, 0.8774], ["Zr", 0.5059, 0.8314, 0.9313], ["N", 0.3632, 0.8259, 0.6967], ["Zr", 0.8586, 0.0188, 0.935], ["Zr", 0.8809, 0.516, 0.6728], ["N", 0.1076, 0.0694, 0.799], ["O", 0.9174, 0.2017, 0.8323]]}, "structure_after_r2scan": {"lattice_angstrom": [[9.567, 5.524, 0.0], [-9.567, 5.524, 0.0], [0.0, 0.0, 46.357]], "sites_fractional": [["Ga", 0.997, 0.4969, 0.6063], ["Ga", 0.1645, 0.8317, 0.5982], ["Ga", 0.9971, 0.999, 0.6051], ["Ga", 0.1617, 0.3272, 0.6056], ["Ga", 0.3292, 0.6597, 0.6037], ["Ga", 0.332, 0.1643, 0.6026], ["Ga", 0.4936, 0.4954, 0.6053], ["Ga", 0.665, 0.8284, 0.606], ["Ga", 0.4999, 0.0013, 0.6042], ["Ga", 0.6673, 0.3338, 0.6072], ["Ga", 0.8287, 0.6606, 0.611], ["Ga", 0.8291, 0.1699, 0.606], ["N", 0.1636, 0.6638, 0.5911], ["N", 0.3325, 0.9964, 0.5898], ["N", 0.1632, 0.1615, 0.59], ["N", 0.3287, 0.4947, 0.5904], ["N", 0.4977, 0.8311, 0.5918], ["N", 0.5009, 0.3323, 0.5918], ["N", 0.666, 0.6623, 0.5923], ["N", 0.8301, 0.9999, 0.592], ["N", 0.6634, 0.1681, 0.591], ["N", 0.832, 0.5003, 0.5925], ["N", 0.9942, 0.8284, 0.5928], ["N", 0.9973, 0.3326, 0.5915], ["Ga", 0.1659, 0.6643, 0.5485], ["Ga", 0.3348, 0.0008, 0.5479], ["Ga", 0.1658, 0.1665, 0.5489], ["Ga", 0.3329, 0.4985, 0.549], ["Ga", 0.5005, 0.8333, 0.5496], ["Ga", 0.5017, 0.3344, 0.5496], ["Ga", 0.6672, 0.666, 0.5503], ["Ga", 0.8325, 0.0005, 0.5499], ["Ga", 0.6671, 0.168, 0.5494], ["Ga", 0.8328, 0.5005, 0.5505], ["Ga", 0.9963, 0.8321, 0.5494], ["Ga", 0.9996, 0.3331, 0.5497], ["N", 0.0, 0.5, 0.5354], ["N", 0.1667, 0.8333, 0.5354], ["N", 0.0, 0.0, 0.5354], ["N", 0.1667, 0.3333, 0.5354], ["N", 0.3333, 0.6667, 0.5354], ["N", 0.3333, 0.1667, 0.5354], ["N", 0.5, 0.5, 0.5354], ["N", 0.6667, 0.8333, 0.5354], ["N", 0.5, 0.0, 0.5354], ["N", 0.6667, 0.3333, 0.5354], ["N", 0.8333, 0.6667, 0.5354], ["N", 0.8333, 0.1667, 0.5354], ["Ga", 0.0, 0.5, 0.4932], ["Ga", 0.1667, 0.8333, 0.4932], ["Ga", 0.0, 0.0, 0.4932], ["Ga", 0.1667, 0.3333, 0.4932], ["Ga", 0.3333, 0.6667, 0.4932], ["Ga", 0.3333, 0.1667, 0.4932], ["Ga", 0.5, 0.5, 0.4932], ["Ga", 0.6667, 0.8333, 0.4932], ["Ga", 0.5, 0.0, 0.4932], ["Ga", 0.6667, 0.3333, 0.4932], ["Ga", 0.8333, 0.6667, 0.4932], ["Ga", 0.8333, 0.1667, 0.4932], ["N", 0.1667, 0.6667, 0.4794], ["N", 0.3333, 1.0, 0.4794], ["N", 0.1667, 0.1667, 0.4794], ["N", 0.3333, 0.5, 0.4794], ["N", 0.5, 0.8333, 0.4794], ["N", 0.5, 0.3333, 0.4794], ["N", 0.6667, 0.6667, 0.4794], ["N", 0.8333, 1.0, 0.4794], ["N", 0.6667, 0.1667, 0.4794], ["N", 0.8333, 0.5, 0.4794], ["N", 0.0, 0.8333, 0.4794], ["N", 1.0, 0.3333, 0.4794], ["Ga", 0.1667, 0.6667, 0.4372], ["Ga", 0.3333, 1.0, 0.4372], ["Ga", 0.1667, 0.1667, 0.4372], ["Ga", 0.3333, 0.5, 0.4372], ["Ga", 0.5, 0.8333, 0.4372], ["Ga", 0.5, 0.3333, 0.4372], ["Ga", 0.6667, 0.6667, 0.4372], ["Ga", 0.8333, 1.0, 0.4372], ["Ga", 0.6667, 0.1667, 0.4372], ["Ga", 0.8333, 0.5, 0.4372], ["Ga", 0.0, 0.8333, 0.4372], ["Ga", 1.0, 0.3333, 0.4372], ["N", 0.0, 0.5, 0.4234], ["N", 0.1667, 0.8333, 0.4234], ["N", 0.0, 0.0, 0.4234], ["N", 0.1667, 0.3333, 0.4234], ["N", 0.3333, 0.6667, 0.4234], ["N", 0.3333, 0.1667, 0.4234], ["N", 0.5, 0.5, 0.4234], ["N", 0.6667, 0.8333, 0.4234], ["N", 0.5, 0.0, 0.4234], ["N", 0.6667, 0.3333, 0.4234], ["N", 0.8333, 0.6667, 0.4234], ["N", 0.8333, 0.1667, 0.4234], ["Ga", 0.0, 0.5, 0.3811], ["Ga", 0.1667, 0.8333, 0.3811], ["Ga", 0.0, 0.0, 0.3811], ["Ga", 0.1667, 0.3333, 0.3811], ["Ga", 0.3333, 0.6667, 0.3811], ["Ga", 0.3333, 0.1667, 0.3811], ["Ga", 0.5, 0.5, 0.3811], ["Ga", 0.6667, 0.8333, 0.3811], ["Ga", 0.5, 0.0, 0.3811], ["Ga", 0.6667, 0.3333, 0.3811], ["Ga", 0.8333, 0.6667, 0.3811], ["Ga", 0.8333, 0.1667, 0.3811], ["N", 0.1667, 0.6667, 0.3673], ["N", 0.3333, 1.0, 0.3673], ["N", 0.1667, 0.1667, 0.3673], ["N", 0.3333, 0.5, 0.3673], ["N", 0.5, 0.8333, 0.3673], ["N", 0.5, 0.3333, 0.3673], ["N", 0.6667, 0.6667, 0.3673], ["N", 0.8333, 1.0, 0.3673], ["N", 0.6667, 0.1667, 0.3673], ["N", 0.8333, 0.5, 0.3673], ["N", 0.0, 0.8333, 0.3673], ["N", 1.0, 0.3333, 0.3673], ["H", 0.3333, 1.0, 0.3453], ["H", 0.1667, 0.1667, 0.3453], ["H", 0.3333, 0.5, 0.3453], ["H", 0.5, 0.8333, 0.3453], ["H", 0.6667, 0.6667, 0.3453], ["H", 0.6667, 0.1667, 0.3453], ["H", 0.8333, 0.5, 0.3453], ["H", 0.0, 0.8333, 0.3453], ["H", 1.0, 0.3333, 0.3453], ["Ga", 0.9993, 0.5014, 0.0013], ["Ga", 0.1718, 0.838, 0.0005], ["Ga", 0.0042, 0.0016, 0.9992], ["Ga", 0.1695, 0.3378, 0.9976], ["Ga", 0.3369, 0.6707, 0.999], ["Ga", 0.3362, 0.1694, 0.0008], ["Ga", 0.5059, 0.5056, 0.0036], ["Ga", 0.6693, 0.8351, 0.9992], ["Ga", 0.5025, 0.0001, 0.9998], ["Ga", 0.6639, 0.3338, 0.001], ["Ga", 0.8371, 0.6708, 0.9995], ["Ga", 0.836, 0.1677, 0.001], ["N", 0.1672, 0.6681, 0.0135], ["N", 0.3382, 0.0029, 0.0145], ["N", 0.1671, 0.1702, 0.0132], ["N", 0.3354, 0.5032, 0.014], ["N", 0.5043, 0.835, 0.0137], ["N", 0.5022, 0.3365, 0.0155], ["N", 0.6732, 0.6735, 0.0143], ["N", 0.8358, 0.001, 0.0132], ["N", 0.6689, 0.1673, 0.0138], ["N", 0.8335, 0.5024, 0.0137], ["N", 0.0037, 0.8361, 0.0138], ["N", 0.0027, 0.3351, 0.0136], ["Ga", 0.1671, 0.6672, 0.0558], ["Ga", 0.3342, 0.0004, 0.0562], ["Ga", 0.1664, 0.1675, 0.0555], ["Ga", 0.3326, 0.5002, 0.0559], ["Ga", 0.5006, 0.8334, 0.0557], ["Ga", 0.5002, 0.3332, 0.0568], ["Ga", 0.6683, 0.6685, 0.0563], ["Ga", 0.8336, 0.9997, 0.0557], ["Ga", 0.6665, 0.1663, 0.0559], ["Ga", 0.8333, 0.5007, 0.0559], ["Ga", 0.0005, 0.8338, 0.0558], ["Ga", 0.0011, 0.3335, 0.0559], ["N", 0.0, 0.5, 0.0698], ["N", 0.1667, 0.8333, 0.0698], ["N", 0.0, 0.0, 0.0698], ["N", 0.1667, 0.3333, 0.0698], ["N", 0.3333, 0.6667, 0.0698], ["N", 0.3333, 0.1667, 0.0698], ["N", 0.5, 0.5, 0.0698], ["N", 0.6667, 0.8333, 0.0698], ["N", 0.5, 0.0, 0.0698], ["N", 0.6667, 0.3333, 0.0698], ["N", 0.8333, 0.6667, 0.0698], ["N", 0.8333, 0.1667, 0.0698], ["Ga", 0.0, 0.5, 0.112], ["Ga", 0.1667, 0.8333, 0.112], ["Ga", 0.0, 0.0, 0.112], ["Ga", 0.1667, 0.3333, 0.112], ["Ga", 0.3333, 0.6667, 0.112], ["Ga", 0.3333, 0.1667, 0.112], ["Ga", 0.5, 0.5, 0.112], ["Ga", 0.6667, 0.8333, 0.112], ["Ga", 0.5, 0.0, 0.112], ["Ga", 0.6667, 0.3333, 0.112], ["Ga", 0.8333, 0.6667, 0.112], ["Ga", 0.8333, 0.1667, 0.112], ["N", 0.1667, 0.6667, 0.1259], ["N", 0.3333, 1.0, 0.1259], ["N", 0.1667, 0.1667, 0.1259], ["N", 0.3333, 0.5, 0.1259], ["N", 0.5, 0.8333, 0.1259], ["N", 0.5, 0.3333, 0.1259], ["N", 0.6667, 0.6667, 0.1259], ["N", 0.8333, 1.0, 0.1259], ["N", 0.6667, 0.1667, 0.1259], ["N", 0.8333, 0.5, 0.1259], ["N", 0.0, 0.8333, 0.1259], ["N", 1.0, 0.3333, 0.1259], ["Ga", 0.1667, 0.6667, 0.1681], ["Ga", 0.3333, 1.0, 0.1681], ["Ga", 0.1667, 0.1667, 0.1681], ["Ga", 0.3333, 0.5, 0.1681], ["Ga", 0.5, 0.8333, 0.1681], ["Ga", 0.5, 0.3333, 0.1681], ["Ga", 0.6667, 0.6667, 0.1681], ["Ga", 0.8333, 1.0, 0.1681], ["Ga", 0.6667, 0.1667, 0.1681], ["Ga", 0.8333, 0.5, 0.1681], ["Ga", 0.0, 0.8333, 0.1681], ["Ga", 1.0, 0.3333, 0.1681], ["N", 0.0, 0.5, 0.1819], ["N", 0.1667, 0.8333, 0.1819], ["N", 0.0, 0.0, 0.1819], ["N", 0.1667, 0.3333, 0.1819], ["N", 0.3333, 0.6667, 0.1819], ["N", 0.3333, 0.1667, 0.1819], ["N", 0.5, 0.5, 0.1819], ["N", 0.6667, 0.8333, 0.1819], ["N", 0.5, 0.0, 0.1819], ["N", 0.6667, 0.3333, 0.1819], ["N", 0.8333, 0.6667, 0.1819], ["N", 0.8333, 0.1667, 0.1819], ["Ga", 0.0, 0.5, 0.2241], ["Ga", 0.1667, 0.8333, 0.2241], ["Ga", 0.0, 0.0, 0.2241], ["Ga", 0.1667, 0.3333, 0.2241], ["Ga", 0.3333, 0.6667, 0.2241], ["Ga", 0.3333, 0.1667, 0.2241], ["Ga", 0.5, 0.5, 0.2241], ["Ga", 0.6667, 0.8333, 0.2241], ["Ga", 0.5, 0.0, 0.2241], ["Ga", 0.6667, 0.3333, 0.2241], ["Ga", 0.8333, 0.6667, 0.2241], ["Ga", 0.8333, 0.1667, 0.2241], ["N", 0.1667, 0.6667, 0.2379], ["N", 0.3333, 1.0, 0.2379], ["N", 0.1667, 0.1667, 0.2379], ["N", 0.3333, 0.5, 0.2379], ["N", 0.5, 0.8333, 0.2379], ["N", 0.5, 0.3333, 0.2379], ["N", 0.6667, 0.6667, 0.2379], ["N", 0.8333, 1.0, 0.2379], ["N", 0.6667, 0.1667, 0.2379], ["N", 0.8333, 0.5, 0.2379], ["N", 0.0, 0.8333, 0.2379], ["N", 1.0, 0.3333, 0.2379], ["H", 0.3333, 1.0, 0.2599], ["H", 0.1667, 0.1667, 0.2599], ["H", 0.3333, 0.5, 0.2599], ["H", 0.5, 0.8333, 0.2599], ["H", 0.6667, 0.6667, 0.2599], ["H", 0.6667, 0.1667, 0.2599], ["H", 0.8333, 0.5, 0.2599], ["H", 0.0, 0.8333, 0.2599], ["H", 1.0, 0.3333, 0.2599], ["O", 0.4278, 0.637, 0.8453], ["O", 0.5278, 0.5145, 0.9636], ["O", 0.4493, 0.1425, 0.6988], ["Zr", 0.6803, 0.6346, 0.7531], ["Sc", 0.7042, 0.1147, 0.8154], ["Zr", 0.5906, 0.7631, 0.8219], ["N", 0.6608, 0.0057, 0.6893], ["N", 0.3159, 0.0838, 0.752], ["Zr", 0.8116, 0.5824, 0.8224], ["O", 0.2945, 0.5506, 0.751], ["N", 0.2719, 0.8124, 0.7544], ["N", 0.6396, 0.2321, 0.7914], ["Zr", 0.7388, 0.004, 0.7277], ["Zr", 0.4852, 0.2506, 0.8172], ["N", 0.0342, 0.7419, 0.805], ["N", 0.9891, 0.8372, 0.7453], ["O", 0.6841, 0.3344, 0.6474], ["Zr", 0.5572, 0.3357, 0.8839], ["O", 0.821, 0.2997, 0.8994], ["N", 0.3511, 0.1844, 0.9608], ["O", 0.7674, 0.7293, 0.8383], ["O", 0.0389, 0.6867, 0.9118], ["O", 0.4778, 0.4955, 0.6449], ["N", 0.513, 0.4381, 0.7478], ["Zr", 0.4172, 0.0035, 0.87], ["O", 0.9714, 0.4753, 0.755], ["O", 0.9885, 0.4792, 0.9601], ["Sc", 0.0184, 0.8289, 0.9359], ["Zr", 0.2738, 0.474, 0.6715], ["Zr", 0.2908, 0.9431, 0.7148], ["O", 0.3205, 0.6502, 0.6433], ["O", 0.9929, 0.0013, 0.6453], ["O", 0.9998, 0.5088, 0.6455], ["Zr", 0.3609, 0.3541, 0.9436], ["N", 0.332, 0.6842, 0.9587], ["O", 0.666, 0.3243, 0.9615], ["Zr", 0.3543, 0.5144, 0.8794], ["Zr", 0.1517, 0.9288, 0.822], ["Zr", 0.9447, 0.8158, 0.7021], ["N", 0.662, 0.8206, 0.6471], ["O", 0.6751, 0.496, 0.9101], ["O", 0.9862, 0.988, 0.9592], ["Zr", 0.8564, 0.8843, 0.8691], ["Zr", 0.089, 0.3868, 0.7438], ["Sc", 0.8226, 0.0131, 0.6633], ["N", 0.5985, 0.0708, 0.7438], ["N", 0.558, 0.6331, 0.7888], ["N", 0.4636, 0.6496, 0.6926], ["O", 0.6809, 0.9906, 0.9107], ["O", 0.1853, 0.006, 0.9116], ["N", 0.1624, 0.3085, 0.6451], ["O", 0.1807, 0.8666, 0.9611], ["O", 0.7335, 0.666, 0.7092], ["Zr", 0.1847, 0.1499, 0.6635], ["Zr", 0.6237, 0.1664, 0.6745], ["O", 0.4923, 0.9855, 0.9598], ["O", 0.1908, 0.5394, 0.8937], ["Zr", 0.4398, 0.9885, 0.7737], ["N", 0.3678, 0.1574, 0.8584], ["N", 0.626, 0.4123, 0.843], ["O", 0.2221, 0.8397, 0.8567], ["O", 0.7251, 0.9343, 0.852], ["Zr", 0.0942, 0.2327, 0.8192], ["Zr", 0.6683, 0.6422, 0.9324], ["O", 0.894, 0.9861, 0.7039], ["Zr", 0.0417, 0.6926, 0.7629], ["Zr", 0.7457, 0.28, 0.7501], ["Zr", 0.3748, 0.4547, 0.7773], ["Zr", 0.6281, 0.6432, 0.6687], ["O", 0.9967, 0.6658, 0.7015], ["O", 0.8364, 0.8215, 0.9113], ["O", 0.8027, 0.1636, 0.6451], ["O", 0.1492, 0.9884, 0.6954], ["Zr", 0.4166, 0.7275, 0.7288], ["Zr", 0.1167, 0.0518, 0.7573], ["O", 0.0531, 0.9756, 0.8562], ["O", 0.5644, 0.9174, 0.8022], ["O", 0.4988, 0.1469, 0.9052], ["O", 0.6734, 0.8383, 0.9576], ["Zr", 0.3897, 0.2662, 0.7243], ["N", 0.374, 0.3448, 0.8995], ["N", 0.8171, 0.6467, 0.6525], ["O", 0.1471, 0.3736, 0.7896], ["O", 0.3173, 0.132, 0.6409], ["O", 0.7494, 0.3341, 0.7049], ["O", 0.1311, 0.435, 0.7031], ["O", 0.9346, 0.5649, 0.8523], ["O", 0.3127, 0.3177, 0.6906], ["Zr", 0.1742, 0.5306, 0.9392], ["O", 0.9424, 0.0851, 0.8945], ["O", 0.6256, 0.8065, 0.7424], ["N", 0.1889, 0.367, 0.9562], ["O", 0.8835, 0.202, 0.7477], ["O", 0.205, 0.2589, 0.744], ["Zr", 0.2097, 0.1538, 0.8811], ["O", 0.8396, 0.1672, 0.9595], ["Zr", 0.4769, 0.8253, 0.6648], ["Zr", 0.3536, 0.0292, 0.9382], ["Zr", 0.812, 0.3207, 0.9407], ["O", 0.375, 0.8724, 0.9055], ["O", 0.6135, 0.1078, 0.8535], ["Zr", 0.1004, 0.6546, 0.8759], ["O", 0.4953, 0.0034, 0.6441], ["O", 0.795, 0.5731, 0.7774], ["O", 0.1913, 0.3085, 0.858], ["O", 0.3653, 0.0217, 0.8129], ["O", 0.8408, 0.6865, 0.9598], ["O", 0.3496, 0.3133, 0.8073], ["N", 0.4949, 0.6471, 0.9107], ["Sc", 0.7918, 0.1327, 0.8766], ["Zr", 0.4966, 0.8241, 0.9306], ["N", 0.3621, 0.8274, 0.6982], ["Zr", 0.8487, 0.0117, 0.9344], ["Zr", 0.8708, 0.5113, 0.6727], ["N", 0.0868, 0.0589, 0.7997], ["O", 0.8992, 0.1927, 0.8328]]}, "definitions": "The barrier for holes is the channel's valence edge less the insulator's, and that for electrons is the insulator's conduction edge less the channel's. By our own rule, the glass's valence edge passes over one filled level for every 20 anions, which in oxides usually puts it 0.2 to 0.7 eV under the highest, and with nitrogen can put it further. Its conduction edge passes over up to as many empty levels that are spread over fewer than ten atoms.", "run_times": ["r²SCAN and HSE06 on the channel's crystal (4 atoms): 11 s on 16 vCPUs (Intel Xeon).", "melt, quench and vibrations of the glass with PET-MAD, 6 runs (105 atoms): 1,073 to 1,722 s each on 4 vCPUs (AMD EPYC, Intel Xeon).", "r²SCAN relaxation of the glass in the DFT code, 6 runs (105 atoms): 240 to 597 s each on 16 vCPUs (Intel Xeon).", "levels of the glass in the DFT code, once with HSE06 and twice with dielectric-dependent PBE0, 6 runs (105 atoms): 336 to 486 s each on 16 vCPUs (Intel Xeon).", "melt and quench of the insulator on the channel with PET-MAD, 10 runs (284 atoms): 805 to 1,243 s each on 16 vCPUs (AMD EPYC, Intel Xeon).", "r²SCAN relaxation of the stack in the DFT code, 10 runs (374 atoms): 379 to 1,194 s each on 16 vCPUs (Intel Xeon)."]}